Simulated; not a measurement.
{"formula": "AgVF6", "space_group": "R-3m", "property": "orbital make-up of the electronic states", "method": {"name": "r²SCAN, with Löwdin's projections of the states", "program": "our DFT code", "known_error": "In our tests on 61 crystals, our DFT code and VASP agreed within 0.05 eV on a centre and 1 point on a share nine times in ten, but another choice of orbitals often changes a share by 10 to 60% of itself, and typically moves a centre by 0.1 eV, or by 0.3 for an early metal's d and 0.7 for a metal's p."}, "notes": ["Our DFT code projects the states on free atoms' orbitals, made orthogonal by Löwdin's method, and our own script averages over energy, so counts and shares are approximate.", "A shell's centre is the mean energy of the middle 80% of its filled states, over all its element's atoms, and its marks are the means around their 10% and 90% points. Its count includes its share of the bonds, so a formally empty shell has one too.", "What a shell has below the lowest energy that is counted, as in the 2s bands of N, O and F, is left out, so its count can be short.", "Energies are from the valence-band top, and states are counted down to −12 eV. A shell may have gaps between its marks, so its centre is a mean and needn't be a level. Weight in a distant band can pull a mark far out, and the centre too.", "The shares of the highest filled and the lowest empty state are means over any states that are degenerate with them. Those within 0.3 eV can differ, since a flatter band nearby can outweigh that state.", "The rest of the states lies in shells that aren't named, such as most elements' outer s, or in no orbital, as between the atoms. Most metals' empty p shells aren't projected on, so their neighbours' counts and shares take in part of that weight.", "The remaining notes are on the crystal's structure and ground state.", "r²SCAN puts Cu's and Ag's filled d levels too high, so such a compound's gap is typically 1 to 2 eV too narrow, and can close."], "caution": "The crystal's structure or ground state is in some doubt; see the notes after the results.", "values": {"filled_shells": {"Ag 4d": {"electrons_per_atom": 9.9, "centre_eV": -0.23, "lower_mark_eV": -1.1, "upper_mark_eV": -0.1}, "V 3d": {"electrons_per_atom": 2.6, "centre_eV": -5.2, "lower_mark_eV": -5.8, "upper_mark_eV": -3.5}, "F 2p": {"electrons_per_atom": 5.5, "centre_eV": -3.53, "lower_mark_eV": -5.4, "upper_mark_eV": -2.1}}, "shares_within_0.3_eV_of_the_valence_band_top_percent": {"Ag 4d": 92, "F 2p": 7, "V 3d": 1}, "shares_within_0.3_eV_of_the_conduction_band_bottom_percent": {"V 3d": 72, "F 2p": 24, "Ag 4d": 1, "the rest": 3}, "shares_of_the_highest_filled_state_percent": {"Ag 4d": 89, "F 2p": 11}, "shares_of_the_lowest_empty_state_percent": {"V 3d": 74, "F 2p": 20, "the rest": 6}}, "structure": {"cell": {"a": 7.071, "c": 6.917}, "sites": [["Ag", "3a", 0, 0, 0], ["V", "3b", 0, 0, 0.5], ["F", "18h", 0.1178, 0.8822, 0.6514]], "relaxed_in": "r²SCAN", "starting_structure": "a calculated one from the Alexandria database"}, "ground_state": {"method": "r²SCAN", "program": "our DFT code", "energy_above_hull_meV_per_atom": 24, "magnetic_order": "none"}, "notes_on_the_results": {"notes": ["The remaining notes are on the crystal's structure and ground state.", "The crystal lies 24 meV per atom above another structure of this formula, one from Alexandria in space group R-3."]}, "run_times": {"this_property": ["Our DFT code, r²SCAN single point with density of states (8 atoms, 6×6×6 k-mesh, 12×12×12 k-mesh for the density of states): 3 s on 16 vCPUs (AMD EPYC)."]}}